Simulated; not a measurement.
{"property": "adsorption energy", "adsorbate": "CO", "adsorbate_name": "carbon monoxide", "adsorbate_formula": "CO", "surface": "bare monoclinic WO₃(001)", "series": ["Adsorption of CO on bare oxides, changing the oxide"], "definition": "The energy of the slab with one adsorbate, less those of the relaxed clean slab and the free adsorbate, so that a negative one means binding. It has no zero-point, thermal or spin–orbit term.", "method": "Plane-wave PAW DFT, with a dipole correction and Gaussian smearing of 0.01 eV, extrapolated to none. r²SCAN+rVV10 relaxed the slabs at a cutoff of 570 eV with a shifted 2×2 mesh. rev-vdW-DF2, RPBE-D3, HSE06-D3 and ωB97M-V are self-consistent single points on those structures, at 510 eV (570 for ωB97M-V). D3 is the dftd3 library's, with zero damping for RPBE and Becke–Johnson damping for HSE06. The free adsorbate is in a box, at Γ. The DFT code's cutoffs are the middle of a smooth edge, and its single points have its search for lower electronic states. The slab's runs have no spin, and that with the adsorbate was tested for a magnetic state.", "slab": "The slab was cut from the bulk crystal, with 4 layers of octahedra, of which the lowest 2 are held. Half of the outer W keep their upright O. Its back is bare and relaxed. Its cell has 96 O and 32 W, and one adsorbate on one side, which is 0.92 per nm².", "search": "The learned potential PET-MAD with D3 proposed poses from 80 starts and 24 further moves. DFT took a few steps in 10 trials, and went on to relax 7. The search was for the whole molecule, and didn't look for its reactions, whose products may lie much lower. Starts were put in contact, so a barrier may lie between the gas and a structure here.", "known_errors": "Against 25 measured energies of small molecules on bare MgO, TiO₂ and ZnO, r²SCAN+rVV10 passed our check. It missed them by 0.12 eV on average (20% of their mean), always binding too strongly, and changes between like cases by 0.08 eV (23%). The other methods' errors in the energies were 9% in rev-vdW-DF2, 17% in RPBE-D3, 24% in HSE06-D3 and 19% in ωB97M-V. In 76 adsorptions of molecules on silicon and, less often, its oxide and nitride, mostly weak ones, the mean differences from our values corrected to CCSD(T) were 8% (0.05 eV) for r²SCAN+rVV10, 10% for rev-vdW-DF2, 12% for ωB97M-V, 15% for RPBE-D3 and 17% for HSE06-D3. In 70 random cases, two searches that were at least as thorough as this one differed by over 0.05 eV in five (by up to 1.2 eV, or about 50%), and in a sixth only one of them found a minimum with the molecule whole. So a lower structure is missed in a few per cent or more. In 25 cases, 1.3 to 2 times the area moved the energy by 0.02 eV on average (1%), and 0.19 at most. In 27 cases on nine crystalline faces, a slab half as thick again moved it by 0.01 eV on average (1%) and 0.08 at most, but on rutile TiO₂(110) the thickness moved it by up to 0.3 eV (12%).", "notes": ["The crystal's relaxed lattice is up to 2.5% from the measured one (Acta Cryst. B 25, 1420), and the slab's W planes lie 3 to 4% further apart than in that relaxed crystal."], "adsorption_energy_eV": {"r²SCAN+rVV10": -0.6, "rev-vdW-DF2": -0.5, "RPBE-D3": -0.4, "HSE06-D3": -0.55, "ωB97M-V": -0.51}, "agreement": "The 5 functionals agree on the sign. They span 0.20 eV, or 33% of r²SCAN+rVV10's value.", "log10_of_the_desorption_rate_per_s": {"about": "Only an estimate, which takes the binding energy for the barrier. Its prefactor of 1e15 per second is assumed, and could be off by two or three powers of ten. Each 0.1 eV of error in the energy is about another, and r²SCAN+rVV10 mostly binds too strongly, so the true rate is probably higher, and may lie outside the range. A reaction may come first.", "150 °C": {"r²SCAN+rVV10": 8, "range_over_the_functionals": [8, 10]}, "300 °C": {"r²SCAN+rVV10": 10, "range_over_the_functionals": [10, 11]}}, "in_r²SCAN+rVV10": {"geometry": {"about": "A bond here is a distance within 0.4 Å of the sum of two covalent radii, or 0.3 Å with H.", "binding": "Its C is bonded to 1 W of the surface.", "bonds_to_the_surface": {"adsorbate C to surface W (which had bonds to 5 O)": {"ang": [2.53], "bond_index_ICOBI": [0.23]}}, "height_of_its_lowest_C_over_the_outermost_O_ang": 0.14, "its_most_changed_bonds_free_and_adsorbed_ang": {"C–O": [[1.126, 1.119]]}, "largest_move_in_the_slab_but_for_H_ang": {"O": 0.11}, "shortest_distance_to_its_periodic_images_ang": 10.42}, "parts_of_the_energy_eV": {"straining_the_slab": 0.09, "straining_the_adsorbate": 0.0, "joining_the_two_in_those_shapes": -0.69}, "rVV10's_term_within_the_whole_eV": -0.16, "bader_charges_e": {"net_on_the_adsorbate's_atoms": 0.06, "at_its_closest_bonds_before_and_after": {"adsorbate C": [1.21, 1.19], "surface W (which had bonds to 5 O)": [3.13, 3.14]}}, "dipole_of_the_free_adsorbate_debye": 0.18, "shift_of_the_vacuum_level_on_adsorption_eV": -0.24, "vibrations": {"about": "Harmonic and unscaled. The slab is fixed. Modes against the surface are rough, and those under 100 cm⁻¹ aren't listed.", "free_per_cm": [2196], "adsorbed_per_cm": [2253, 295, 293, 157], "change_of_zero_point_energy_on_adsorption_eV": 0.06}, "other_relaxed_structures": [{"binding": "Its C is bonded to 2 O of the surface; its O is bonded to 1 W of the surface. Within the slab 1 W–O bond formed.", "closest_bonds": ["adsorbate C to surface O (which had bonds to 1 W), 1.27 Å", "adsorbate C to surface O (which had bonds to 2 W), 1.36 Å"], "moment_muB": 1.93, "energy_from_the_same_zero_eV": -0.52}, {"binding": "Its C is bonded to 2 O of the surface.", "closest_bonds": ["adsorbate C to surface O (which had bonds to 1 W), 1.32 Å", "adsorbate C to surface O (which had bonds to 2 W), 1.38 Å"], "energy_from_the_same_zero_eV": -0.33}, {"binding": "It has become CO2 (with O from the slab, bonded to the surface's W). Within the slab 1 W–O bond opened and 1 W–O bond formed.", "moment_muB": 2.0, "energy_from_the_same_zero_eV": -0.56}], "structure": {"about": "In Å, from the slab's nearest atom, with z along the outward normal.", "cell_ang": [[10.416, 0.0, 0.0], [-0.042, 10.416, 0.0], [0.0, 0.0, 33.0]], "adsorbate": ["C 0.39 -0.01 2.50", "O 0.45 -0.04 3.62"], "nearest_atoms_of_the_slab": ["W 0.00 0.00 0.00", "O -1.37 -1.19 0.66", "O -1.13 1.40 0.56", "O 1.17 -1.49 0.13", "O 1.46 1.14 0.05", "O 2.58 2.16 2.34", "O 2.29 -2.62 2.36", "W 2.62 -2.60 0.70", "W 2.68 2.53 0.69", "O 3.81 -1.14 0.63"]}}, "orbital_levels_from_the_vacuum_eV": {"about": "A thin slab's edges differ from a thick crystal's, and may be those of either face. An empty level within 1.2 eV of the vacuum is left out.", "r²SCAN+rVV10": {"clean_slab_over_the_whole_zone": {"highest_filled": -8.24, "lowest_empty": -6.9}, "free_adsorbate": {"highest_filled": -9.43, "lowest_empty": -1.61}, "clean_slab_on_the_mesh": {"highest_filled": -8.37, "lowest_empty": -6.31}, "with_the_adsorbate_on_the_mesh": {"highest_filled": -8.13, "lowest_empty": -6.07, "shares_of_those_on_the_adsorbate": [0.0, 0.0]}}, "HSE06": {"clean_slab_over_the_whole_zone": {"highest_filled": -8.99, "lowest_empty": -6.78}, "free_adsorbate": {"highest_filled": -10.32}, "clean_slab_on_the_mesh": {"highest_filled": -9.12, "lowest_empty": -6.17}, "with_the_adsorbate_on_the_mesh": {"highest_filled": -8.88, "lowest_empty": -5.93, "shares_of_those_on_the_adsorbate": [0.0, 0.0]}}}, "runs_below": "They are those on the slab with its adsorbate, and any that ran out of memory. The references' had like inputs, and are left out with their warnings. The first steps were stopped after six on purpose, which the DFT code can call a failure.", "run_times": ["search for poses with the learned potential PET-MAD-S 1.6.0 and D3 (130 atoms): 914 s on 16 vCPUs (Intel Xeon).", "r²SCAN+rVV10 first steps from several poses in the DFT code, 3 runs (130 atoms): 1,034 to 1,170 s each on 8 vCPUs (AMD EPYC, Intel Xeon).", "r²SCAN+rVV10 relaxation, 5 runs (130 atoms): 212 to 648 s each on 8 vCPUs (AMD EPYC, Intel Xeon).", "r²SCAN+rVV10 forces at displaced structures, for vibrations, in the DFT code (130 atoms): 883 s on 8 vCPUs (AMD EPYC).", "r²SCAN+rVV10 single point, 8 runs (130 atoms): 400 to 5,227 s each on 16 vCPUs (AMD EPYC, Intel Xeon).", "r²SCAN+rVV10 relaxation, 3 runs (130 atoms): 457 to 773 s each on 16 vCPUs (AMD EPYC, Intel Xeon).", "rev-vdW-DF2 and RPBE single points (130 atoms): 127 s on 8 vCPUs (AMD EPYC).", "HSE06 single point (130 atoms): 1,457 s on 16 vCPUs (AMD EPYC).", "ωB97M-V single point (130 atoms): 4,032 s on 16 vCPUs (Intel Xeon)."]}